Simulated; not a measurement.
{"formula": "Cu2NiO4", "space_group": "C2/c", "property": "relaxed structure and formation energy", "method": {"name": "r²SCAN+U (U = 2.4 eV on Ni)", "program": "dft", "known_error": "On oxides and halides with a U in our tests, it missed measured formation enthalpies by 0.03 eV per atom and volumes by 1% on average. Its competing phases and elements may have used any of our builds. Put on one zero, their energies agreed within 0.13 meV per atom in nine of ten, but about one magnetic run in fifty ended in another state."}, "notes": ["A learned potential took the relaxation's first steps, and DFT finished it. No distortion of lower symmetry was looked for, except any that an order of spins or orbitals brings, so the crystal may be unstable against one.", "The hull is built from a list of measured and predicted phases of these elements, in the same method. Most of those were relaxed by a learned potential and then loosely by DFT, which in a few left the potential's cell as it was.", "The energies of the metals with a U, and of O₂, F₂ and Cl₂, each have a shift that is fitted to measured formation enthalpies.", "A label such as Cu1 counts that element's sites, in the structure's order.", "The formation energy is relative to fcc Cu, Ni's fitted energy and O₂'s fitted energy.", "The relaxed crystal is itself among the listed phases, one from the Materials Project.", "r²SCAN binds monovalent Cu in oxides too weakly against divalent Cu and the metal, by about 0.1 eV for each Cu atom in our test against measurement. So it makes Cu₂O unstable against CuO and Cu, though the real one is stable.", "Its gap is called direct or indirect in the zone of the magnetic cell, which is twice as large as the crystal's primitive cell and folds its bands.", "In our tests on oxides of divalent Mn or Ni, the gap in r²SCAN with a U was mostly too narrow, by up to 1.8 eV.", "r²SCAN+U can choose the wrong magnetic order, or give one to a crystal that really has none."], "structure": {"cell": {"a": 7.344, "b": 9.602, "c": 5.285, "beta": 133.24}, "sites": [["Cu", "4a", 0, 0, 0], ["Cu", "4c", 0.25, 0.25, 0], ["Ni", "4e", 0, 0.4186, 0.25], ["O", "8f", 0.1776, 0.1617, 0.6366], ["O", "8f", 0.2001, 0.4166, 0.7782]], "relaxed_in": "r²SCAN+U (U = 2.4 eV on Ni)", "before_relaxation": {"source": "a calculated one from the Materials Project", "space_group": "C2/c", "cell": {"a": 7.467, "b": 9.679, "c": 5.353, "beta": 133.37}, "sites": [["Cu", "4a", 0, 0, 0], ["Cu", "4c", 0.25, 0.25, 0], ["Ni", "4e", 0, 0.4169, 0.25], ["O", "8f", 0.177, 0.1633, 0.6335], ["O", "8f", 0.1982, 0.4184, 0.7771]]}}, "values": {"formation_energy_eV_per_atom": -0.784, "energy_above_hull_meV_per_atom": 75, "band_gap_eV": 0.58, "gap_is_direct": false, "least_direct_gap_eV": 0.6, "density_g_per_cm3": 6.11, "volume_Å3_per_atom": 9.69, "magnetic_order": "antiferromagnetic", "kind_of_order_is_decided_in_this_method": true, "net_moment_μB_per_formula_unit": 0.0, "dimensions_of_bonding": 3, "is_polar": false, "nearest_neighbours_Å": {"Cu–O": 1.81, "Ni–O": 2.08}, "neighbours": {"Cu1": "4 O (2 at 1.82 and 2 at 1.83 Å) and 2 Cu at 2.64 Å [CuO₄ square, angles 84 to 96°]", "Cu2": "4 O (2 at 1.81 and 2 at 1.87 Å) and 2 Cu at 2.68 Å [CuO₄ square, angles 87 to 93°]", "Ni": "6 O (2 at 2.08, 2 at 2.09 and 2 at 2.15 Å)", "O1": "2 Cu at 1.81 and 1.83 Å (115° apart) and 1 Ni at 2.15 Å", "O2": "2 Cu at 1.82 and 1.87 Å (110° apart) and 2 Ni at 2.08 and 2.09 Å"}, "shortest_distances_of_other_pairs_Å": {"Cu–Ni": 3.03, "Ni–Ni": 3.07}, "lowest_mixture_of_other_formulas": [{"formula": "Cu3O4", "space_group": "P2_1/c", "share_of_atoms": 0.667, "formation_energy_eV_per_atom": -0.753, "structure_is_by_analogy": true}, {"formula": "Ni7O8", "space_group": "Fm-3m", "share_of_atoms": 0.306, "formation_energy_eV_per_atom": -1.166, "structure_is_from": "our own calculations"}, {"formula": "O2", "share_of_atoms": 0.027}], "energy_above_that_mixture_meV_per_atom": 75}, "notes_on_the_results": {"notes": ["Through its 4 O, Cu1 shares edges with 2 Ni, and corners with 4 Cu (Cu–O–Cu 110 to 115°) and 2 Ni. Through its 4 O, Cu2 shares corners with 4 Cu (Cu–O–Cu 110 to 115°) and 6 Ni. Through its 6 O, Ni shares edges with 2 Cu and 2 Ni, and corners with 8 Cu.", "Another structure of this formula, one from the Materials Project in space group I4_1/a, lies 2 meV per atom above the crystal, which counts as a tie, and has nearly the same volume.", "Occupations of the d shells' natural orbitals, out of 1 for each spin, with U = 2.4 eV on Ni: Ni, majority 1.00 × 2, 0.99 × 2, 0.98 and minority 0.99 × 3, 0.15, 0.13."]}, "run_times": {"relaxation_and_ground_state": ["r²SCAN+U single point, 5 runs (14 atoms): from 6 s (128 k-points, light settings) to 23 s (128 k-points, spin-polarised, light settings) on 4 vCPUs (AMD EPYC), summing to 68 s.", "r²SCAN+U single point, 11 runs (spin-polarised): from 11 s (28 atoms, 64 k-points, light settings) to 47 s (28 atoms, 144 k-points) on 16 vCPUs (AMD EPYC), summing to 3.2 min.", "r²SCAN+U search for the lowest filling of the orbitals (14 atoms, 16 k-points, spin-polarised, light settings): 32 s on 4 vCPUs (AMD EPYC).", "r²SCAN+U relaxation (14 atoms, 128 k-points, spin-polarised, 5 steps): 17 s on 16 vCPUs (AMD EPYC).", "r²SCAN+U single point with band energies, 3 runs (28 atoms, 144 k-points, spin-polarised): from 46 s (bands at 15 k-points) to 1.7 min (bands at 275 k-points) on 16 vCPUs (AMD EPYC), summing to 3.3 min.", "Together these used 1.9 vCPU-hours."]}}